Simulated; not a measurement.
{"formula": "K2PdBr4", "space_group": "P4/mmm", "property": "spin–orbit splittings at the band edges", "method": {"name": "r²SCAN with spin–orbit coupling", "program": "dft", "known_error": "In our tests on 11 semiconductors with no atom heavier than tellurium, r²SCAN's split-off energies were typically 5% under the measured ones (in Carrier and Wei, arXiv:cond-mat/0403409), while its gaps are usually too narrow, and its spin splittings have had only one test against measurement (Sakano et al., arXiv:1205.3005)."}, "notes": ["The bands, and so the gap, were made self-consistent with spin–orbit coupling, with no atom moved.", "The crystal has an inversion, which with time reversal keeps every level twofold, so no band's spins are split.", "The remaining notes are on the crystal's structure and ground state.", "In our tests on compounds of Rh, Ir, Pd, Pt or Au with oxygen or a halogen, the gap in r²SCAN+rVV10 was typically 30 to 50% narrower than HSE06's, which may itself be too wide."], "structure": {"cell": {"a": 7.362, "c": 4.205}, "sites": [["K", "2e", 0, 0.5, 0.5], ["Pd", "1a", 0, 0, 0], ["Br", "4j", 0.2358, 0.2358, 0]], "relaxed_in": "r²SCAN+rVV10", "starting_structure": "a measured one from the Crystallography Open Database"}, "values": {"r²SCAN_gap_without_the_coupling_eV": 1.37, "r²SCAN_gap_with_the_coupling_eV": 1.29, "valence_top_at": "M", "conduction_bottom_at": "M", "valence_spin_splitting_meV": 0, "valence_spin_splitting_coefficient_α_eV_Å": 0, "conduction_spin_splitting_meV": 0, "conduction_spin_splitting_coefficient_α_eV_Å": 0}, "measured": ["Measured: optical gap 1.82 eV (single crystal, 8 K, optical absorption)."], "ground_state": {"method": "r²SCAN+rVV10", "program": "dft", "energy_above_hull_meV_per_atom": 0, "magnetic_order": "none"}, "notes_on_the_results": {"notes": ["Without the coupling, neither edge is a threefold level that lies clear of the other bands, so no split-off energy is given."]}, "run_times": {"this_property": ["r²SCAN single point, 2 runs (7 atoms): 6 s (54 k-points) and 8 s (160 k-points) on 4 vCPUs (AMD EPYC).", "r²SCAN single point with band energies, 3 runs (7 atoms, 54 k-points): from 6 s (bands at 7 k-points) to 10 s (bands at 46 k-points) on 4 vCPUs (AMD EPYC), summing to 23 s.", "r²SCAN+SOC single point with band energies (7 atoms, 54 k-points, with a search for the band edges over many further k-points): 7 s on 16 vCPUs (AMD EPYC).", "Together these used 4.3 vCPU-minutes."]}}